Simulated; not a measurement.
{"material": "amorphous Al₀.₇Er₀.₃O₁.₅ on GaAs", "family": "amorphous insulators on silicon, germanium and other cubic channels", "design": {"channel": "GaAs", "host": "Al", "guest": "Er", "share": 0.3, "nitrogen": 0}, "what": "one periodic stack of amorphous Al₀.₇Er₀.₃O₁.₅ and GaAs(001), with two interfaces", "formula": "Al42Er18Ga48As40O102", "method": "A stack is periodic, with two abrupt interfaces on GaAs(001), and has no native oxide, interlayer, hydrogen or fixed charge. Both of the channel's faces end in Ga. The insulator has just enough extra anions to take the electrons of the faces' cut bonds. The insulator was melted and quenched between the faces by the learned potential PET-MAD, with every mass set to 25 u, under restraints that keep the channel whole, its back bonds free of anions, the anions apart and the film unpolarised. Then r²SCAN relaxed it for up to about eight steps at one k-point, with the channel's inner planes held, and lined up the two sides by the potentials at their atoms. The insulator's edges are medians over 6 cells of the glass alone, which PET-MAD quenched and r²SCAN relaxed. They are from PBE0 with 1/ε∞ of exact exchange, in one snapshot of PET-MAD's zero-point and 300 K vibrations. The channel's edges are HSE06's at r²SCAN's lattice, with the valence edge raised as spin–orbit coupling raises r²SCAN's. The code is our DFT code, but for the channel's lattice and spin–orbit shift and the glass's ε∞, which are VASP's.", "check_against_measurements": {"summary": "This method failed its check, against internal photoemission from one group on 12 channels and photoemission from seven groups on silicon. Between channels, a change in the insulator's conduction edge over the channel's valence edge was 0.68 eV off (root mean square), where 0.5 was allowed and predicting no change gives 0.70. A change of insulator was 0.69 eV off for electrons, against 0.64, and 0.87 for holes, against 0.92. Without silica, both were about twice as far off as predicting no change. Against internal photoemission, the conduction edges of insulators other than silica lay 0.5 eV too low on silicon, on average, and 0.5 eV too high on germanium. Barriers for holes were 0.7 eV too high on average, and Al₂O₃'s and HfO₂'s on silicon 0.9 to 2.3 eV too high. Nine of the alloy channels weren't compared, SiGe among them. The channel's gap, which the barrier for electrons subtracts, is unchecked, as are the density, the permittivity and the bonds.", "properties": {}}, "known_limit": "Where our DFT code holds a lanthanide's 4f shell in the core, it uses pslibrary's PAW files with an added f projector. That projector was set by agreement with VASP, so a repeat in VASP isn't wholly independent.", "caveats": ["The potential feels no long-range field, and it sets where the ions near the interface end up, and so the interface's dipole. Melting eight pairs again in r²SCAN moved their mean barriers by up to 0.7 eV, and the standard errors leave that out.", "A stack has a gap if r²SCAN gives it over 0.3 eV at its one k-point. The others are averaged in, and the mean is unsound if they are the majority.", "The learned potential treated Er as Y. DFT has Er with its 4f shell in the core, so the edges leave out any 4f levels.", "By our own rule, a cell is partly crystallised if its cations' strongest Bragg peak is over half a perfect crystal's. Glassy ones have 0.15 to 0.4 of it, and some lie between.", "The hybrid's gaps of these glasses can miss those of real films by about 2 eV either way. Silica's is 9.9 eV against a measured 8.9 (Afanas'ev and Stesmans, 2000)."], "against_photoemission": "This very pair wasn't compared. In the check's Al₂O₃ on GaAs, the insulator's conduction edge over the channel's valence edge is 0.12 eV below one group's measured value, and the barrier for holes is 1.19 eV above what follows from that group's gap of the insulator. This design may miss by another amount.", "this_stack": {"electron_barrier_ev": 1.412, "hole_barrier_ev": 3.981, "r2scan_gap_at_one_k_point_ev": 1.548}, "mean_of_all_stacks": {"electron_barrier_ev": 2.06, "hole_barrier_ev": 3.333, "percent_with_a_gap": 100.0}, "partly_crystallised": false, "strongest_bragg_peak_of_the_cations": 0.165, "mean_atom_of_the_channel_faces": {"bonds_to_insulator_anions": 2.0, "bonds_to_insulator_cations": 0.312, "bonds_along_the_face": 0.0, "share_with_under_four_bonds": 0.062}, "largest_force_left_ev_angstrom": 0.113, "quench_ps": 13.8, "structure_from_learned_potential": {"lattice_angstrom": [[11.336, 0.0, 0.0], [0.0, 11.336, 0.0], [0.0, 0.0, 32.038]], "sites_fractional": [["Ga", 0.034, 0.0337, 0.4471], ["Ga", 0.2419, 0.2365, 0.4392], ["Ga", 0.0236, 0.4846, 0.4485], ["Ga", 0.2845, 0.8004, 0.4503], ["Ga", 0.507, 0.003, 0.4408], ["Ga", 0.7864, 0.2853, 0.452], ["Ga", 0.5399, 0.5488, 0.4383], ["Ga", 0.7457, 0.7598, 0.4407], ["As", 0.1303, 0.3739, 0.3961], ["As", 0.3834, 0.1285, 0.397], ["As", 0.1329, 0.8847, 0.4018], ["As", 0.3769, 0.6422, 0.4004], ["As", 0.6408, 0.3839, 0.4024], ["As", 0.8818, 0.1351, 0.4045], ["As", 0.6323, 0.8842, 0.3954], ["As", 0.8908, 0.6275, 0.4048], ["Ga", 0.0, 0.2516, 0.3542], ["Ga", 0.2546, 0.0038, 0.3541], ["Ga", 0.0062, 0.7531, 0.3569], ["Ga", 0.2567, 0.5067, 0.3548], ["Ga", 0.5089, 0.258, 0.3556], ["Ga", 0.7594, 0.0094, 0.3547], ["Ga", 0.5033, 0.7545, 0.3533], ["Ga", 0.7615, 0.5067, 0.3562], ["As", 0.125, 0.125, 0.3096], ["As", 0.375, 0.375, 0.3096], ["As", 0.125, 0.625, 0.3096], ["As", 0.375, 0.875, 0.3096], ["As", 0.625, 0.125, 0.3096], ["As", 0.875, 0.375, 0.3096], ["As", 0.625, 0.625, 0.3096], ["As", 0.875, 0.875, 0.3096], ["Ga", 0.0, 0.0, 0.2654], ["Ga", 0.25, 0.25, 0.2654], ["Ga", 0.0, 0.5, 0.2654], ["Ga", 0.25, 0.75, 0.2654], ["Ga", 0.5, 0.0, 0.2654], ["Ga", 0.75, 0.25, 0.2654], ["Ga", 0.5, 0.5, 0.2654], ["Ga", 0.75, 0.75, 0.2654], ["As", 0.125, 0.375, 0.2212], ["As", 0.375, 0.125, 0.2212], ["As", 0.125, 0.875, 0.2212], ["As", 0.375, 0.625, 0.2212], ["As", 0.625, 0.375, 0.2212], ["As", 0.875, 0.125, 0.2212], ["As", 0.625, 0.875, 0.2212], ["As", 0.875, 0.625, 0.2212], ["Ga", 0.0, 0.25, 0.1769], ["Ga", 0.25, 0.0, 0.1769], ["Ga", 0.0, 0.75, 0.1769], ["Ga", 0.25, 0.5, 0.1769], ["Ga", 0.5, 0.25, 0.1769], ["Ga", 0.75, 0.0, 0.1769], ["Ga", 0.5, 0.75, 0.1769], ["Ga", 0.75, 0.5, 0.1769], ["As", 0.125, 0.125, 0.1327], ["As", 0.375, 0.375, 0.1327], ["As", 0.125, 0.625, 0.1327], ["As", 0.375, 0.875, 0.1327], ["As", 0.625, 0.125, 0.1327], ["As", 0.875, 0.375, 0.1327], ["As", 0.625, 0.625, 0.1327], ["As", 0.875, 0.875, 0.1327], ["Ga", 0.002, 0.9976, 0.09], ["Ga", 0.2531, 0.2469, 0.0884], ["Ga", 0.9996, 0.5005, 0.0893], ["Ga", 0.2558, 0.7515, 0.0881], ["Ga", 0.4974, 0.9986, 0.0855], ["Ga", 0.7431, 0.2583, 0.0897], ["Ga", 0.5005, 0.4999, 0.0889], ["Ga", 0.7476, 0.7523, 0.0873], ["As", 0.1298, 0.3797, 0.0467], ["As", 0.3718, 0.126, 0.0392], ["As", 0.1313, 0.8784, 0.0459], ["As", 0.3882, 0.6303, 0.044], ["As", 0.6227, 0.3787, 0.0425], ["As", 0.8771, 0.1372, 0.0503], ["As", 0.6181, 0.8682, 0.0401], ["As", 0.8796, 0.6257, 0.0455], ["Ga", 0.025, 0.2323, 0.0079], ["Ga", 0.2168, 0.0245, 0.9974], ["Ga", 0.995, 0.7637, 0.0044], ["Ga", 0.2607, 0.5025, 0.005], ["Ga", 0.4757, 0.2778, 0.9986], ["Ga", 0.7694, 0.9957, 0.0119], ["Ga", 0.5301, 0.709, 0.99], ["Ga", 0.7561, 0.5048, 0.0014], ["O", 0.8306, 0.4171, 0.7329], ["O", 0.9278, 0.8246, 0.782], ["O", 0.1042, 0.0651, 0.5916], ["O", 0.6676, 0.5256, 0.819], ["O", 0.7543, 0.5031, 0.6446], ["O", 0.46, 0.6335, 0.8291], ["Er", 0.2973, 0.8333, 0.6275], ["O", 0.9388, 0.2754, 0.5612], ["O", 0.7965, 0.7116, 0.8516], ["O", 0.9055, 0.0941, 0.6228], ["O", 0.4751, 0.5164, 0.6322], ["Al", 0.8336, 0.3924, 0.9188], ["Al", 0.1893, 0.5361, 0.9145], ["O", 0.1727, 0.398, 0.8171], ["O", 0.3077, 0.3357, 0.4783], ["Al", 0.4361, 0.6308, 0.8908], ["Al", 0.137, 0.0708, 0.8056], ["Al", 0.372, 0.2973, 0.5277], ["Al", 0.3885, 0.874, 0.9318], ["Al", 0.4205, 0.0903, 0.5809], ["Er", 0.1837, 0.0215, 0.5312], ["O", 0.2095, 0.8607, 0.6935], ["Al", 0.1268, 0.2076, 0.7147], ["Er", 0.1196, 0.2842, 0.8708], ["O", 0.9991, 0.9836, 0.501], ["Er", 0.282, 0.5317, 0.6015], ["O", 0.4136, 0.8909, 0.4681], ["Al", 0.6514, 0.9648, 0.9264], ["O", 0.7564, 0.2405, 0.5088], ["Al", 0.8833, 0.8992, 0.943], ["Al", 0.3958, 0.1639, 0.8208], ["O", 0.1682, 0.5686, 0.9663], ["Er", 0.8402, 0.1314, 0.8818], ["O", 0.8436, 0.0809, 0.7401], ["O", 0.8873, 0.8896, 0.999], ["O", 0.3786, 0.2613, 0.7776], ["O", 0.4024, 0.3455, 0.6965], ["Al", 0.2031, 0.7088, 0.7016], ["O", 0.3769, 0.4046, 0.9803], ["O", 0.6665, 0.6227, 0.9695], ["Al", 0.9978, 0.9599, 0.6159], ["O", 0.2301, 0.3533, 0.6292], ["O", 0.057, 0.6512, 0.7011], ["O", 0.2471, 0.1368, 0.8382], ["O", 0.4303, 0.9402, 0.6658], ["O", 0.3203, 0.6554, 0.502], ["O", 0.7194, 0.4551, 0.5023], ["Er", 0.8059, 0.8987, 0.7187], ["Er", 0.4203, 0.5437, 0.6973], ["O", 0.7741, 0.0488, 0.5507], ["O", 0.9381, 0.6603, 0.6207], ["O", 0.3196, 0.4344, 0.5459], ["O", 0.1589, 0.1238, 0.4692], ["Al", 0.5861, 0.2196, 0.8962], ["Er", 0.0022, 0.448, 0.7013], ["O", 0.6375, 0.2957, 0.6871], ["O", 0.9412, 0.8902, 0.6672], ["O", 0.9987, 0.24, 0.6869], ["O", 0.6943, 0.0029, 0.666], ["Al", 0.5054, 0.2643, 0.7281], ["O", 0.0068, 0.1326, 0.8221], ["O", 0.4859, 0.2475, 0.8538], ["O", 0.2748, 0.6435, 0.6589], ["O", 0.4726, 0.4861, 0.4863], ["O", 0.3467, 0.9487, 0.5739], ["O", 0.5917, 0.6767, 0.8882], ["O", 0.2428, 0.3813, 0.9095], ["O", 0.3906, 0.8159, 0.7907], ["O", 0.0661, 0.5271, 0.8807], ["Al", 0.8509, 0.3743, 0.5259], ["O", 0.6458, 0.0775, 0.8886], ["Er", 0.7411, 0.639, 0.5259], ["Al", 0.9259, 0.6203, 0.8657], ["O", 0.6338, 0.66, 0.4661], ["Er", 0.8042, 0.1756, 0.6746], ["Al", 0.5783, 0.4364, 0.522], ["O", 0.2084, 0.835, 0.5045], ["O", 0.9517, 0.5373, 0.816], ["O", 0.1673, 0.9152, 0.815], ["O", 0.9675, 0.982, 0.9062], ["O", 0.1053, 0.8395, 0.6112], ["O", 0.4647, 0.4738, 0.8928], ["Al", 0.1578, 0.6827, 0.5154], ["Er", 0.6949, 0.9163, 0.5945], ["O", 0.0227, 0.7489, 0.8576], ["O", 0.5965, 0.3571, 0.7615], ["O", 0.2792, 0.6341, 0.8879], ["O", 0.6005, 0.531, 0.5659], ["Al", 0.1072, 0.5374, 0.8265], ["O", 0.8644, 0.505, 0.5589], ["O", 0.6264, 0.7238, 0.6379], ["O", 0.1424, 0.5462, 0.4835], ["Al", 0.8658, 0.1075, 0.7935], ["O", 0.7704, 0.0328, 0.9544], ["Er", 0.3073, 0.0068, 0.7151], ["Al", 0.7205, 0.6723, 0.918], ["Al", 0.6522, 0.1219, 0.5243], ["O", 0.2364, 0.1583, 0.6791], ["O", 0.8023, 0.2303, 0.8176], ["O", 0.9214, 0.3778, 0.4751], ["Al", 0.9536, 0.7334, 0.6696], ["O", 0.614, 0.5572, 0.7096], ["Al", 0.8396, 0.1655, 0.5779], ["Al", 0.0286, 0.731, 0.5821], ["O", 0.8274, 0.552, 0.9045], ["O", 0.1141, 0.1367, 0.9762], ["O", 0.5628, 0.0492, 0.566], ["O", 0.0014, 0.735, 0.5265], ["O", 0.1745, 0.6632, 0.8012], ["Al", 0.0658, 0.7861, 0.8066], ["O", 0.6114, 0.7675, 0.5585], ["O", 0.4324, 0.7239, 0.943], ["O", 0.3596, 0.4945, 0.7759], ["Al", 0.3923, 0.3761, 0.9256], ["Er", 0.1211, 0.8597, 0.9041], ["Al", 0.5427, 0.6455, 0.5993], ["Al", 0.8818, 0.5126, 0.6124], ["Al", 0.2651, 0.372, 0.7724], ["Al", 0.632, 0.6702, 0.8352], ["O", 0.2537, 0.924, 0.954], ["Al", 0.7026, 0.6307, 0.6713], ["O", 0.4387, 0.0159, 0.8079], ["O", 0.9477, 0.2992, 0.8976], ["O", 0.3238, 0.1621, 0.5452], ["O", 0.1569, 0.3533, 0.7335], ["O", 0.9962, 0.7756, 0.9462], ["O", 0.8984, 0.8719, 0.5784], ["O", 0.8137, 0.9929, 0.8269], ["O", 0.527, 0.3013, 0.5429], ["Al", 0.3274, 0.911, 0.8283], ["Er", 0.43, 0.8058, 0.5303], ["O", 0.8167, 0.7092, 0.696], ["Er", 0.0665, 0.2494, 0.6146], ["O", 0.7393, 0.2446, 0.6099], ["O", 0.7161, 0.3041, 0.8991], ["Er", 0.8075, 0.4108, 0.8015], ["O", 0.4884, 0.2536, 0.9388], ["O", 0.4375, 0.201, 0.622], ["Er", 0.5002, 0.4315, 0.8214], ["Al", 0.3083, 0.4976, 0.494], ["O", 0.5986, 0.909, 0.7356], ["Al", 0.3313, 0.2641, 0.6552], ["O", 0.1537, 0.64, 0.5697], ["O", 0.4876, 0.1134, 0.7187], ["O", 0.3191, 0.6735, 0.7349], ["O", 0.6473, 0.8121, 0.8088], ["Er", 0.5869, 0.3527, 0.616], ["Al", 0.8093, 0.8408, 0.8207], ["Al", 0.9165, 0.8693, 0.5211], ["O", 0.7473, 0.83, 0.9243], ["O", 0.159, 0.0998, 0.7529], ["O", 0.9886, 0.4264, 0.6365], ["O", 0.3993, 0.703, 0.5888], ["Al", 0.5313, 0.8904, 0.7841], ["O", 0.5874, 0.086, 0.4784], ["O", 0.7971, 0.812, 0.4933], ["Al", 0.341, 0.656, 0.7892], ["Al", 0.6805, 0.4181, 0.7181], ["Al", 0.5558, 0.9949, 0.6912], ["O", 0.5135, 0.948, 0.9461], ["O", 0.8434, 0.3983, 0.9727], ["O", 0.3301, 0.8806, 0.8801]]}, "structure_after_r2scan": {"lattice_angstrom": [[11.336, 0.0, 0.0], [0.0, 11.336, 0.0], [0.0, 0.0, 32.038]], "sites_fractional": [["Ga", 0.0265, 0.0228, 0.4455], ["Ga", 0.2299, 0.2264, 0.438], ["Ga", 0.0121, 0.4795, 0.4471], ["Ga", 0.2844, 0.7838, 0.4511], ["Ga", 0.4962, 0.9953, 0.4409], ["Ga", 0.7775, 0.2762, 0.4507], ["Ga", 0.5317, 0.5392, 0.4369], ["Ga", 0.7345, 0.7498, 0.4408], ["As", 0.1238, 0.3698, 0.3954], ["As", 0.3757, 0.1224, 0.3966], ["As", 0.1313, 0.8749, 0.4023], ["As", 0.3746, 0.6369, 0.3983], ["As", 0.6359, 0.3778, 0.4015], ["As", 0.8774, 0.1295, 0.4038], ["As", 0.6277, 0.8812, 0.3958], ["As", 0.8841, 0.6243, 0.4045], ["Ga", 0.9957, 0.2475, 0.3537], ["Ga", 0.2493, 0.9982, 0.3541], ["Ga", 0.003, 0.75, 0.3569], ["Ga", 0.2531, 0.5027, 0.3546], ["Ga", 0.5042, 0.2533, 0.3558], ["Ga", 0.7558, 0.0058, 0.3548], ["Ga", 0.5018, 0.7529, 0.353], ["Ga", 0.7575, 0.503, 0.3561], ["As", 0.125, 0.125, 0.3096], ["As", 0.375, 0.375, 0.3096], ["As", 0.125, 0.625, 0.3096], ["As", 0.375, 0.875, 0.3096], ["As", 0.625, 0.125, 0.3096], ["As", 0.875, 0.375, 0.3096], ["As", 0.625, 0.625, 0.3096], ["As", 0.875, 0.875, 0.3096], ["Ga", 0.0, 0.0, 0.2654], ["Ga", 0.25, 0.25, 0.2654], ["Ga", 0.0, 0.5, 0.2654], ["Ga", 0.25, 0.75, 0.2654], ["Ga", 0.5, 0.0, 0.2654], ["Ga", 0.75, 0.25, 0.2654], ["Ga", 0.5, 0.5, 0.2654], ["Ga", 0.75, 0.75, 0.2654], ["As", 0.125, 0.375, 0.2212], ["As", 0.375, 0.125, 0.2212], ["As", 0.125, 0.875, 0.2212], ["As", 0.375, 0.625, 0.2212], ["As", 0.625, 0.375, 0.2212], ["As", 0.875, 0.125, 0.2212], ["As", 0.625, 0.875, 0.2212], ["As", 0.875, 0.625, 0.2212], ["Ga", 0.0, 0.25, 0.1769], ["Ga", 0.25, 0.0, 0.1769], ["Ga", 0.0, 0.75, 0.1769], ["Ga", 0.25, 0.5, 0.1769], ["Ga", 0.5, 0.25, 0.1769], ["Ga", 0.75, 0.0, 0.1769], ["Ga", 0.5, 0.75, 0.1769], ["Ga", 0.75, 0.5, 0.1769], ["As", 0.125, 0.125, 0.1327], ["As", 0.375, 0.375, 0.1327], ["As", 0.125, 0.625, 0.1327], ["As", 0.375, 0.875, 0.1327], ["As", 0.625, 0.125, 0.1327], ["As", 0.875, 0.375, 0.1327], ["As", 0.625, 0.625, 0.1327], ["As", 0.875, 0.875, 0.1327], ["Ga", 0.9995, 0.9987, 0.0894], ["Ga", 0.2532, 0.2457, 0.0878], ["Ga", 0.9964, 0.5014, 0.0883], ["Ga", 0.2525, 0.7524, 0.0876], ["Ga", 0.4965, 0.9976, 0.0853], ["Ga", 0.7415, 0.2596, 0.0889], ["Ga", 0.4979, 0.501, 0.0881], ["Ga", 0.7459, 0.7511, 0.0862], ["As", 0.1252, 0.3756, 0.0459], ["As", 0.3659, 0.1191, 0.0375], ["As", 0.1229, 0.874, 0.0442], ["As", 0.3796, 0.6279, 0.0423], ["As", 0.6138, 0.3755, 0.0409], ["As", 0.8706, 0.1335, 0.0482], ["As", 0.608, 0.8615, 0.0392], ["As", 0.8718, 0.6208, 0.042], ["Ga", 0.0274, 0.2206, 0.0086], ["Ga", 0.2105, 0.0133, 0.9947], ["Ga", 0.9827, 0.7644, 0.001], ["Ga", 0.2522, 0.4984, 0.0031], ["Ga", 0.4647, 0.2731, 0.9965], ["Ga", 0.7563, 0.9914, 0.011], ["Ga", 0.5109, 0.7029, 0.985], ["Ga", 0.7402, 0.5018, 0.9979], ["O", 0.8075, 0.3992, 0.7378], ["O", 0.9021, 0.8106, 0.7777], ["O", 0.0784, 0.0585, 0.5896], ["O", 0.6497, 0.5058, 0.8147], ["O", 0.7219, 0.5019, 0.6361], ["O", 0.4468, 0.6159, 0.8243], ["Er", 0.2721, 0.8153, 0.6263], ["O", 0.9216, 0.2738, 0.5595], ["O", 0.7731, 0.7017, 0.8472], ["O", 0.875, 0.0823, 0.6168], ["O", 0.4367, 0.4848, 0.6251], ["Al", 0.8055, 0.3851, 0.9133], ["Al", 0.1714, 0.5267, 0.9121], ["O", 0.1313, 0.3795, 0.8176], ["O", 0.2898, 0.3272, 0.4772], ["Al", 0.4187, 0.6126, 0.8861], ["Al", 0.1064, 0.0576, 0.8018], ["Al", 0.3538, 0.2852, 0.5258], ["Al", 0.3629, 0.8545, 0.9264], ["Al", 0.3959, 0.0791, 0.581], ["Er", 0.164, 0.0127, 0.531], ["O", 0.1904, 0.8377, 0.693], ["Al", 0.0994, 0.1957, 0.7122], ["Er", 0.0968, 0.2693, 0.871], ["O", 0.9843, 0.974, 0.4989], ["Er", 0.2556, 0.5128, 0.5995], ["O", 0.4117, 0.8775, 0.4686], ["Al", 0.6308, 0.9548, 0.9241], ["O", 0.7443, 0.2387, 0.5076], ["Al", 0.8618, 0.8993, 0.9403], ["Al", 0.3618, 0.1447, 0.8193], ["O", 0.1621, 0.5646, 0.9636], ["Er", 0.8127, 0.1242, 0.8732], ["O", 0.8135, 0.0642, 0.7336], ["O", 0.8761, 0.8898, 0.9959], ["O", 0.3347, 0.2378, 0.7747], ["O", 0.379, 0.3383, 0.6935], ["Al", 0.1806, 0.6844, 0.6998], ["O", 0.3653, 0.398, 0.9777], ["O", 0.6487, 0.6198, 0.9659], ["Al", 0.9726, 0.9501, 0.6124], ["O", 0.2002, 0.3388, 0.625], ["O", 0.0302, 0.6334, 0.698], ["O", 0.2113, 0.1265, 0.8365], ["O", 0.3978, 0.933, 0.6616], ["O", 0.3096, 0.6516, 0.4978], ["O", 0.7002, 0.4516, 0.5017], ["Er", 0.772, 0.8863, 0.7131], ["Er", 0.413, 0.543, 0.6884], ["O", 0.7456, 0.0467, 0.5444], ["O", 0.92, 0.652, 0.6179], ["O", 0.3111, 0.4265, 0.5438], ["O", 0.1488, 0.1129, 0.4683], ["Al", 0.5612, 0.2085, 0.8922], ["Er", 0.9702, 0.4323, 0.7017], ["O", 0.6399, 0.2847, 0.6816], ["O", 0.9131, 0.8791, 0.664], ["O", 0.9715, 0.2263, 0.6837], ["O", 0.664, 0.9893, 0.6614], ["Al", 0.4464, 0.2474, 0.7322], ["O", 0.9729, 0.1142, 0.8164], ["O", 0.4568, 0.2294, 0.8502], ["O", 0.2521, 0.6298, 0.655], ["O", 0.4577, 0.4744, 0.483], ["O", 0.3215, 0.9383, 0.5741], ["O", 0.572, 0.6635, 0.8838], ["O", 0.22, 0.3681, 0.9078], ["O", 0.365, 0.7934, 0.7859], ["O", 0.043, 0.5262, 0.8811], ["Al", 0.8341, 0.3748, 0.5238], ["O", 0.6255, 0.0681, 0.8863], ["Er", 0.7124, 0.6317, 0.5271], ["Al", 0.9056, 0.6176, 0.8638], ["O", 0.6213, 0.6517, 0.465], ["Er", 0.781, 0.1578, 0.6699], ["Al", 0.5592, 0.4249, 0.5205], ["O", 0.2023, 0.8309, 0.5056], ["O", 0.9339, 0.5347, 0.815], ["O", 0.1416, 0.9025, 0.8092], ["O", 0.9421, 0.985, 0.9023], ["O", 0.0841, 0.8318, 0.6082], ["O", 0.4473, 0.4556, 0.8894], ["Al", 0.1458, 0.6781, 0.5138], ["Er", 0.6793, 0.9259, 0.5895], ["O", 0.9996, 0.7479, 0.8553], ["O", 0.5552, 0.3259, 0.7601], ["O", 0.2632, 0.6064, 0.8793], ["O", 0.5737, 0.5242, 0.5629], ["Al", 0.0879, 0.5287, 0.8276], ["O", 0.849, 0.5059, 0.5559], ["O", 0.546, 0.6753, 0.6508], ["O", 0.1318, 0.5409, 0.4816], ["Al", 0.8341, 0.0923, 0.787], ["O", 0.7459, 0.0239, 0.9534], ["Er", 0.2753, 0.9952, 0.7104], ["Al", 0.6997, 0.6667, 0.914], ["Al", 0.6191, 0.1338, 0.5234], ["O", 0.211, 0.1498, 0.6766], ["O", 0.772, 0.2151, 0.8113], ["O", 0.9066, 0.3752, 0.473], ["Al", 0.928, 0.7217, 0.6675], ["O", 0.5971, 0.5235, 0.7108], ["Al", 0.818, 0.1615, 0.5704], ["Al", 0.0134, 0.7183, 0.5797], ["O", 0.8038, 0.5453, 0.9002], ["O", 0.1122, 0.1305, 0.9739], ["O", 0.5359, 0.0386, 0.563], ["O", 0.9924, 0.7325, 0.5243], ["O", 0.1498, 0.6518, 0.7989], ["Al", 0.0394, 0.7735, 0.803], ["O", 0.5932, 0.7585, 0.5664], ["O", 0.4073, 0.7042, 0.9379], ["O", 0.3253, 0.4701, 0.7842], ["Al", 0.3714, 0.3635, 0.9235], ["Er", 0.0929, 0.865, 0.9003], ["Al", 0.5103, 0.6282, 0.5989], ["Al", 0.8587, 0.5067, 0.6099], ["Al", 0.2268, 0.3569, 0.774], ["Al", 0.6124, 0.6528, 0.8304], ["O", 0.2332, 0.9138, 0.9495], ["Al", 0.6708, 0.6074, 0.6721], ["O", 0.4043, 0.9974, 0.8043], ["O", 0.9167, 0.2961, 0.887], ["O", 0.3027, 0.1512, 0.544], ["O", 0.1244, 0.3406, 0.7328], ["O", 0.9801, 0.7773, 0.9424], ["O", 0.8742, 0.868, 0.5751], ["O", 0.7805, 0.98, 0.8211], ["O", 0.5139, 0.2805, 0.5367], ["Al", 0.298, 0.8866, 0.823], ["Er", 0.4085, 0.8046, 0.5327], ["O", 0.785, 0.6986, 0.6905], ["Er", 0.037, 0.2396, 0.6137], ["O", 0.7124, 0.2322, 0.6023], ["O", 0.6892, 0.2976, 0.8911], ["Er", 0.7997, 0.3991, 0.806], ["O", 0.4687, 0.2415, 0.9361], ["O", 0.4158, 0.1925, 0.6204], ["Er", 0.4818, 0.415, 0.82], ["Al", 0.2958, 0.4901, 0.4922], ["O", 0.5688, 0.8987, 0.7311], ["Al", 0.3061, 0.2571, 0.6524], ["O", 0.137, 0.6279, 0.5672], ["O", 0.4512, 0.1011, 0.7153], ["O", 0.2947, 0.6345, 0.7323], ["O", 0.6228, 0.7937, 0.8022], ["Er", 0.5708, 0.3391, 0.6195], ["Al", 0.7825, 0.828, 0.8152], ["Al", 0.9003, 0.8601, 0.5193], ["O", 0.7299, 0.8235, 0.9204], ["O", 0.1305, 0.0847, 0.749], ["O", 0.9543, 0.4148, 0.6371], ["O", 0.3711, 0.6897, 0.5855], ["Al", 0.5032, 0.8723, 0.7795], ["O", 0.5677, 0.0948, 0.4753], ["O", 0.7788, 0.7985, 0.4942], ["Al", 0.3173, 0.6325, 0.7874], ["Al", 0.656, 0.3849, 0.723], ["Al", 0.5239, 0.9856, 0.6873], ["O", 0.4917, 0.9237, 0.9405], ["O", 0.8139, 0.3915, 0.9667], ["O", 0.2987, 0.8613, 0.8754]]}, "definitions": "The barrier for holes is the channel's valence edge less the insulator's, and that for electrons is the insulator's conduction edge less the channel's. By our own rule, the glass's valence edge passes over one filled level for every 20 anions, which in oxides usually puts it 0.2 to 0.7 eV under the highest, and with nitrogen can put it further. Its conduction edge passes over up to as many empty levels that are spread over fewer than ten atoms.", "run_times": ["r²SCAN and HSE06 on the channel's crystal in our DFT code (8 atoms): 46 s on 16 vCPUs (Intel Xeon).", "melt, quench and vibrations of the glass with PET-MAD, 6 runs (115 atoms): 2,223 to 2,359 s each on 4 vCPUs (AMD EPYC).", "r²SCAN relaxation of the glass in our DFT code, 6 runs (115 atoms): 125 to 364 s each on 16 vCPUs (AMD EPYC, Intel Xeon).", "levels of the glass in our DFT code, once with HSE06 and twice with dielectric-dependent PBE0, 6 runs (115 atoms): 325 to 509 s each on 16 vCPUs (AMD EPYC, Intel Xeon).", "melt and quench of the insulator on the channel with PET-MAD, 10 runs (250 atoms): 1,013 to 1,496 s each on 16 vCPUs (AMD EPYC, Intel Xeon).", "r²SCAN relaxation of the stack in our DFT code, 10 runs (250 atoms): 264 to 833 s each on 16 vCPUs (AMD EPYC, Intel Xeon)."]}